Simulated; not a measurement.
{"formula": "Ca2Al2O5", "space_group": "Ima2", "property": "point defect", "of": {"defect": "La on Ca's site"}, "method": {"name": "HSE06 supercell at one k-point, with the atoms relaxed from where r²SCAN left them after a search in PBEsol, and corrected for its size, with r²SCAN's changes of energy in a larger supercell of 216 atoms", "program": "VASP 6.6.1, with our DFT code for the band gap and the permittivities, and pydefect 0.10.1 for the correction", "known_error": "Twenty donors' levels were 0.13 eV from measured ones on average, but the eight deeper than 0.1 eV were 0.3 off and the worst 1.2; those tests had no larger supercell and no relaxation in the hybrid."}, "notes": ["Charges from +1 to −3 were calculated, in a supercell of 90 atoms whose images lie 11.0 Å apart. There, at one mean-value k-point, away from Γ, VASP relaxed 43 defect structures with PBEsol, and then, with r²SCAN, the best at each charge that the defect held. A relaxation stops, often at its first step in the second functional, once it is predicted to gain under 4 meV more in the first or 8 meV in the second, and that gain is counted. One that runs out of steps may have up to 50 meV left. The size correction (after Kumagai and Oba) uses a static permittivity of 9.8 to 14.3 by axis.", "The remaining notes are on the crystal's structure and ground state.", "The measured crystal that matches it was made under high pressure, and may be only metastable at normal pressure.", "The gap in r²SCAN is typically 20 to 30% too narrow, by our tests."], "caution": "Some of these results are doubtful; see the notes after them.", "values": {"host_band_gap_eV": 5.35, "stable_charges": null, "transition_levels": [{"charges": "+1/-1", "above_valence_band_eV": null, "below_conduction_band_eV": null}, {"charges": "-1/-2", "above_valence_band_eV": null, "below_conduction_band_eV": null}, {"charges": "-2/-3", "above_valence_band_eV": null, "below_conduction_band_eV": null}]}, "structure": {"cell": {"a": 14.374, "b": 5.404, "c": 5.228}, "sites": [["Ca", "8c", 0.1074, 0.0245, 0], ["Al", "4a", 0, 0, 0.4936], ["Al", "4b", 0.25, 0.5744, 0.0427], ["O", "4b", 0.25, 0.6365, 0.3791], ["O", "8c", 0.0104, 0.7477, 0.2447], ["O", "8c", 0.1412, 0.0562, 0.4792]], "relaxed_in": "r²SCAN", "starting_structure": "a measured one from the Crystallography Open Database"}, "ground_state": {"method": "r²SCAN", "program": "our DFT code", "energy_above_hull_meV_per_atom": 0, "magnetic_order": "none"}, "notes_on_the_results": {"notes": ["VASP then relaxed the perfect cell and six of the defect's structures in HSE06, on the same lattice. The perfect cell's atoms moved by up to 0.01 Å, which gained 0.01 eV, and the defect's structures were given the same moves beforehand. The valence-band top is the perfect cell's highest level, moved by r²SCAN's step from its k-point to the true top. The gap of 5.35 eV is HSE06's by our DFT code on r²SCAN's structure, plus the 0.05 eV by which relaxing widened it at the cell's k-point.", "The study in r²SCAN has these doubts. At a charge of 0 the electron settles on La, whose empty 4f levels r²SCAN puts too low, so that charge's energy and levels aren't settled. At a charge of −2, but for the move of the conduction-band bottom to HSE06's, electrons are bound hardly more deeply than in the perfect crystal, if at all, and may lie on the host. So that charge isn't counted. Whether a charge more negative than 0 is stable isn't known, since that turns on an energy that this method can't give. The hybrid started only from its structures, so a level beside a charge of 0 and −2 isn't settled here either.", "With r²SCAN, VASP also relaxed the states that are stable or nearly so in a larger supercell, of 216 atoms whose images lie 14.4 Å apart, and corrected them likewise. That changed their energies by −0.02 eV at +1, 0.00 eV at 0, +0.04 eV at −1, +0.13 eV at −2 and +0.13 eV at −3. HSE06 wasn't run in that cell, and its energies at those charges are given the same changes.", "As the Fermi level rises through the gap, the defect's charge seems to go from +1 to −1, then −2, then −3. (+1/−1) isn't settled: at a charge of 0, the study in r²SCAN, with self-interaction taken out, traps its electron, and the hybrid binds it less than that study does, and by under 0.6 eV if at all, starting from a structure from that study. Whatever that state's energy, the charges +1 and −1 cross 4.74 eV above the valence-band top and 0.61 eV below the conduction-band bottom, so the donor level is at least that deep. The charge of −1 may not be stable at all, since the state at a charge of 0 may lie lower. (−1/−2) isn't settled, and came out 5.28 eV above the valence-band top and 0.07 eV below the conduction-band bottom. (−2/−3) isn't settled, and came out 5.34 eV above the valence-band top and 0.01 eV below the conduction-band bottom.", "Counting from the valence-band top, the study from r²SCAN's energies, in HSE06's gap of 5.30 eV on r²SCAN's structure, has (+1/0) at 4.21 eV; (0/−2) unsettled at 5.17 eV. That study's energy at a charge of 0 isn't plain r²SCAN's, whose self-interaction tends to spread a carrier. The trapped electron's energy is taken from its orbital, as calculated in the same structure without that carrier. Not all of that study's levels are settled.", "At a charge of +1, it has 8 O at 2.37 to 2.69 Å, where Ca had 8 O at 2.31 to 2.77 Å. At a charge of −1, it has 8 O at 2.38 to 2.71 Å, where Ca had 8 O at 2.31 to 2.77 Å. At a charge of −2, with one unpaired electron, it has 8 O at 2.37 to 2.80 Å, where Ca had 8 O at 2.31 to 2.77 Å. At a charge of −3, it has 8 O at 2.37 to 2.81 Å, where Ca had 8 O at 2.31 to 2.77 Å.", "The defect's own relaxation in HSE06 gained 0.01 eV at +1, 0.02 eV at −1, 0.02 eV at −2 and 0.02 eV at −3. With self-interaction taken out, the study in r²SCAN traps an electron 1.09 eV from the conduction-band bottom, at a charge of 0. Methods can differ by half an eV or more on such a carrier, even on one structure.", "Where La has a partly filled d or f shell, its levels are less sure, since its starting structures and spins come from semilocal functionals, and a hybrid too can misplace such a shell. That near the conduction-band bottom, and at so high a charge, (−1/−2) and (−2/−3) may not lie in the gap at all, given the error of the correction for the cell's size.", "These further numbers aren't settled. A state at a charge of 0 isn't counted, since a carrier is bound less than in r²SCAN with its self-interaction taken out. If it is counted, then by HSE06's own states, at +1, 0, −1, −2 and −3, the metastable (+1/0) lies 0.60 eV below the conduction-band bottom.", "This La has its usual valence at a charge of +1, so at −1, −2 and −3 the last electrons may be trapped on the host's atoms beside it. Only the nearest neighbours are listed, so longer bonds may be left out.", "HSE06 often makes so wide a gap too narrow, by a few tenths of an eV or, in the widest, by over 2 eV, so levels may lie further from one edge or both than is given, and one just inside the true gap may be missed."]}, "run_times": {"this_property": ["Our DFT code, r²SCAN single point (18 atoms, 72 k-points): 12 s on 4 vCPUs (AMD EPYC).", "Our DFT code, HSE06 single point with band energies (18 atoms, 32 k-points, bands at 2 k-points): 44 s on 16 vCPUs (AMD EPYC).", "Our DFT code, r²SCAN single point with band energies (18 atoms, 128 k-points, bands at 4 k-points): 16 s on 4 vCPUs (AMD EPYC).", "Our DFT code, r²SCAN DFPT Γ-point phonons, permittivity and Born charges with their ground state (18 atoms, 72 k-points, further k-points of its own for the field's response): 36 s on 16 vCPUs (AMD EPYC).", "pydefect, finite-size charge corrections, 61 runs: 2 to 4 s each on 4 vCPUs (AMD EPYC), summing to 2.8 min.", "Its runs, timed or not, include those on the perfect crystal, and the semilocal search for the defect's structures."]}}